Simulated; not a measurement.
{"formula": "NaPtPb2", "space_group": "Cmcm", "property": "plasma frequency and Fermi velocity", "method": {"name": "r²SCAN", "program": "The DFT code and BoltzTraP2 26.3.1", "known_error": "In our tests on 28 metals, its plasma frequencies missed the measured ones by 13% in the median and were mostly too high, most of all in the magnets Fe and FeSn, at 1.7 and 2.6 times the measured."}, "notes": ["BoltzTraP2 interpolated the bands from 460 irreducible k-points. The sums over the Fermi surface are at 300 K, without spin–orbit coupling. The plasma frequency is Drude's, unscreened. All electrons are taken to have one mean free path λ, which isn't calculated. Correlations that make electrons heavier are left out."], "values": {"plasma_frequency_eV": 4.33, "rms_fermi_velocity_1e5_m_per_s": 7.29, "resistivity_times_mean_free_path_1e-16_ohm_m2": 20.3, "lowest_plasma_frequency_eV": 4.09, "highest_plasma_frequency_eV": 4.73, "resistivity_times_mean_free_path_along_best_axis_1e-16_ohm_m2": 16.7, "resistivity_times_mean_free_path_along_worst_axis_1e-16_ohm_m2": 24.0}, "structure": {"cell": {"a": 4.412, "b": 11.224, "c": 8.052}, "sites": [["Na", "4c", 0, 0.0661, 0.25], ["Pt", "4c", 0, 0.7891, 0.25], ["Pb", "8f", 0, 0.3565, 0.0449]], "relaxed_in": "r²SCAN", "starting_structure": "a calculated one from the Open Quantum Materials Database"}, "ground_state": {"method": "r²SCAN", "program": "dft", "energy_above_hull_meV_per_atom": 0, "magnetic_order": "none"}, "notes_on_the_results": {"notes": ["The plasma frequency is 4.73 eV along a, 4.15 along b and 4.09 along c, with a root mean square of 4.33. On their own k-mesh, these sums have 0.34 states per eV and atom at the Fermi level.", "The resistivity times λ is 16.7 × 10⁻¹⁶ Ω m² along a, 21.7 along b and 24.0 along c, with a harmonic mean of 20.3."]}, "run_times": {"this_property": ["r²SCAN single point with band energies (8 atoms, 240 k-points, bands at 88 k-points): 27 s on 4 vCPUs (Intel Xeon).", "r²SCAN single point with band energies, 4 runs (8 atoms, 240 k-points): from 10 s (bands at 460 k-points) to 25 s (bands at 320 k-points) on 16 vCPUs (Intel Xeon), summing to 60 s.", "BoltzTraP2, band interpolation and Boltzmann transport, 3 runs (8 atoms, 5 bands): from 6 s (88 irreducible k-points) to 7 s (460 irreducible k-points) on 4 vCPUs (Intel Xeon), summing to 20 s.", "Together these used 19 vCPU-minutes."]}}